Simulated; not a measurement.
{"formula": "Pd2GaTe3", "space_group": "P-3m1", "property": "orbital make-up of the electronic states", "method": {"name": "r²SCAN+rVV10, with Löwdin's projections of the states", "program": "our DFT code", "known_error": "In our tests on 61 crystals, our DFT code and VASP agreed within 0.05 eV on a centre and 1 point on a share nine times in ten, but another choice of orbitals often changes a share by 10 to 60% of itself, and typically moves a centre by 0.1 eV, or by 0.3 for an early metal's d and 0.7 for a metal's p."}, "notes": ["Our DFT code projects the states on free atoms' orbitals, made orthogonal by Löwdin's method, and our own script averages over energy, so counts and shares are approximate.", "A shell's centre is the mean energy of the middle 80% of its filled states, over all its element's atoms, and its marks are the means around their 10% and 90% points. Its count includes its share of the bonds, so a formally empty shell has one too.", "Energies are from the Fermi level, and states are counted down to −12 eV, or −17 for Ga 4s, Ga 4p, Te 5s and Te 5p. A shell may have gaps between its marks, so its centre is a mean and needn't be a level. Weight in a distant band can pull a mark far out, and the centre too.", "Densities of states are of both spins, and are converged to about 5%, except beside narrow peaks and in dips. Those at the Fermi level are averaged over about 0.1 eV, so beside a steep edge they take in its tail.", "The rest of the states lies in shells that aren't named, such as most elements' outer s, or in no orbital, as between the atoms. Most metals' empty p shells aren't projected on, so their neighbours' counts and shares take in part of that weight.", "These states are calculated without spin–orbit coupling, which would split Te 5p."], "values": {"filled_shells": {"Pd 4d": {"electrons_per_atom": 9.2, "centre_eV": -3.85, "lower_mark_eV": -5.5, "upper_mark_eV": -2.3}, "Ga 4s": {"electrons_per_atom": 1.7, "centre_eV": -5.42, "lower_mark_eV": -7.3, "upper_mark_eV": -1.2}, "Ga 4p": {"electrons_per_atom": 1.6, "centre_eV": null, "lower_mark_eV": null, "upper_mark_eV": -0.9}, "Te 5s": {"electrons_per_atom": 1.8, "centre_eV": -11.77, "lower_mark_eV": -12.9, "upper_mark_eV": -6.6}, "Te 5p": {"electrons_per_atom": 4.1, "centre_eV": -3.5, "lower_mark_eV": -6.1, "upper_mark_eV": -1.1}}, "states_at_the_fermi_level_per_eV_per_atom": 0.31, "mean_states_per_eV_per_atom_in_ranges_from_the_fermi_level": {"−1.5 to 0 eV": 0.41, "−0.3 to 0 eV": 0.17, "0 to 0.3 eV": 0.47, "0 to 1.5 eV": 0.48}, "shares_at_the_fermi_level_percent": {"Te 5p": 45, "Pd 4d": 23, "Ga 4p": 18, "Ga 4s": 5, "Te 5s": 5, "the rest": 4}, "states_at_the_fermi_level_per_eV_per_atom_of_its_element": {"Pd 4d": 0.21, "Ga 4s": 0.096, "Ga 4p": 0.32, "Te 5s": 0.032, "Te 5p": 0.28}}, "structure": {"cell": {"a": 7.942, "c": 5.177}, "sites": [["Pd", "1a", 0, 0, 0], ["Pd", "3e", 0.5, 0, 0], ["Ga", "2d", "1/3", "2/3", 0.2692], ["Te", "6i", 0.1713, 0.8287, 0.7364]], "relaxed_in": "r²SCAN+rVV10", "starting_structure": "a calculated one from the Alexandria database"}, "ground_state": {"method": "r²SCAN+rVV10", "program": "our DFT code", "energy_above_hull_meV_per_atom": 92, "magnetic_order": "none"}, "notes_on_the_results": {"notes": ["Part of Ga 4p lies far down, among the s bands, which pull its lower mark down to −10.6 eV, and can pull its centre too, which comes out at −3.79 eV, so neither is given as a value.", "Within 1.5 eV of the Fermi level the density of states, per eV and atom and averaged over about 0.1 eV, is highest (0.75) at −1.20 eV. Within 1.5 eV of the Fermi level it is lowest (0.16) at −0.20 eV."]}, "run_times": {"this_property": ["Our DFT code, r²SCAN+rVV10 single point with density of states (12 atoms, 175 k-points, 1,300-point k-mesh for the density of states): 17 s on 16 vCPUs (AMD EPYC)."]}}